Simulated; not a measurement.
{"what": "The passage of one Fe atom through monolayer 1H-MoS₂ with two neighbouring S vacancies in the upper face.", "series": ["Metals through monolayer 1H-MoS₂ with two neighbouring S vacancies in the upper face (the metal changes)", "Fe through openings in monolayer 1H-MoS₂ (the opening changes)"], "method": "Plane-wave PAW DFT in our DFT code, with a smooth cutoff about 510 eV, Gaussian smearing of 0.01 eV, a dipole correction and a search for lower electronic states at each minimum and top. Structures, and every value that names no other method, are from r²SCAN+rVV10 on Γ alone, at its own lattice constant. The values of HSE06+rVV10, rev-vdW-DF2, RPBE are single points at those structures, and not their own minima or saddles. HSE06's rVV10 has our DFT code's own fitted damping. RPBE has no dispersion. Each value under energies includes the change that r²SCAN+rVV10 gave on a Γ-centred 3×3 k-mesh. The periodic cell is neutral, with one guest, and the sheet free-standing, with no substrate, metal film or field. Energies are static, with no zero-point or thermal terms, and with collinear spin and no spin–orbit coupling.", "search": "The learned potential PET-MAD-S 1.6 proposed the structures: it dropped the atom on up to ten spots of each face (or of one, where they're alike) and put it at 16 random places in the sheet, all within 2.3 Å of the defect's middle, and relaxed 14 ways through, of which 2 had their minima relaxed in DFT. The minima and tops given here were then relaxed in r²SCAN+rVV10, with every atom free and the cell fixed, the tops by a climbing elastic band. The atom was also dropped into the widest channel in r²SCAN+rVV10 itself. The path is the lowest over all those hops, which may be joined through copies by symmetry. Hops that looked far lower than the highest weren't climbed. No path was tried on which the atom stays behind in place of one of the sheet's, so a lower route may exist.", "lab_check": "The barriers are unchecked, as we found no measured one for a metal's passage through a known opening. Against related measurements, mostly on supported sheets or bulk crystals, r²SCAN+rVV10 missed two of our marks. Taking a top under the free atom's energy plus 0.3 eV as passable, it gave 4 of 5 reported outcomes (3 of them inferred with DFT's help), but not the only one that was blocked, Au at bilayer silica. For K on graphene it gave a binding 46% (0.46 eV) stronger, and a height just over 7% lower, than those on graphite, against marks of 25% and 7%. It met our marks on 6 bond lengths in graphene's holes (1.2% off on average; 4 are EXAFS fits of N-doped carbon powders) and on adatoms' sites and magnetism (5 of 6 right, but not Co's site).", "known_errors": "The search can miss a lower path or minimum. A second one, with other random starts and twice the effort, moved 5 of 58 random cases' barriers by over 0.1 eV: one down by 0.4 eV (53%), and four up by 8 to 14%. Another learned potential led DFT to a barrier over 0.1 eV lower in 2 of 27 (by 4 to 5%), and to such a deeper minimum in 1 of 28 (by 7% of its binding). Cells about twice as large moved 10 barriers by 0.05 eV on average (1.5% of their mean, but 45% of the smallest), and their binding energies by up to 7%, though the cases that depend most on the k-mesh weren't among them. In 4 cases VASP, on the same structures, differed by up to 0.02 eV in the barrier (at most 8%) and up to 0.13 eV in the binding energy (29% of that one).", "definitions": "A minimum counts if the guest has pulled none of the sheet's atoms from its place and lies within 3.1 Å of the defect's axis, or else only where no other was found. A landing is the lowest such one that an atom dropped from that side relaxed into, which can lie within the sheet, or at which the proposed paths stopped at over 2.1 Å from the middle on that side, if the way from there has the same top. A barrier is the path's top over that landing, so it leaves out the energy to get away again afterwards. The binding energy is the free atom's and the empty sheet's, less that of the deepest minimum that counts, which needn't lie on the path. A height is over the sheet's middle plane, as that lies about the atom. The solid metal is bcc Fe.", "empty_sheet": {"cell": "Mo27S52", "unstrained_lattice_constant_A": 3.172, "faces_are_alike": false, "widest_straight_channel_radius_to_the_nuclei_A": 1.65, "cell_moment_muB": {"r²SCAN+rVV10": 0.0, "HSE06+rVV10": 0.0, "rev-vdW-DF2": 0.0, "RPBE": 0.0}, "highest_filled_and_lowest_empty_level_from_the_upper_vacuum_eV": {"r²SCAN+rVV10": [-6.02, -4.98], "HSE06+rVV10": [-6.29, -4.82]}, "about": "This is the lowest form that was found from starts near the plain cut. One whose atoms have hopped to other sites could be lower.", "largest_move_as_the_opening_relaxed_A": 0.29}, "free_atom_moment_muB": {"r²SCAN+rVV10": 4.0, "HSE06+rVV10": 4.0, "rev-vdW-DF2": 4.0, "RPBE": 4.0}, "outcome": "In r²SCAN+rVV10 the cell's moment is 2 μB at the upper landing and 0 at the top, so the barrier assumes that the spin changes freely on the way.", "energies": {"barrier_from_above_eV": {"r²SCAN+rVV10": 3.13, "HSE06+rVV10": 3.67, "rev-vdW-DF2": 2.44, "RPBE": 2.88}, "barrier_from_below_eV": {"r²SCAN+rVV10": 1.67, "HSE06+rVV10": 2.27, "rev-vdW-DF2": 0.92, "RPBE": 1.4}, "binding_energy_eV": {"r²SCAN+rVV10": 3.98, "HSE06+rVV10": 3.36, "rev-vdW-DF2": 4.02, "RPBE": 3.34}, "top_over_the_free_atom_eV": {"r²SCAN+rVV10": -0.85, "HSE06+rVV10": 0.31, "rev-vdW-DF2": -1.58, "RPBE": -0.46}, "deepest_minimum_over_the_solid_metal_eV": {"r²SCAN+rVV10": 0.91}, "top_over_the_solid_metal_eV": {"r²SCAN+rVV10": 4.04}, "deepest_minimum_over_an_adatom_on_the_perfect_sheet_eV": {"r²SCAN+rVV10": -1.9, "HSE06+rVV10": -2.32, "rev-vdW-DF2": -1.74, "RPBE": -1.77}, "top_over_an_adatom_on_the_perfect_sheet_eV": {"r²SCAN+rVV10": 1.23, "HSE06+rVV10": 1.34, "rev-vdW-DF2": 0.7, "RPBE": 1.11}}, "agreement": {"barrier_from_above": "The 4 functionals span 1.23 eV (39% of r²SCAN+rVV10's value), and agree on the sign.", "binding_energy": "The 4 functionals span 0.68 eV (17% of r²SCAN+rVV10's value), and agree on the sign.", "top_over_the_free_atom": "The 4 functionals span 1.89 eV (222% of r²SCAN+rVV10's value), and differ in sign."}, "rates": {"about": "log₁₀ of the passages a second of an atom at the upper landing, by Arrhenius's law with an assumed, and not calculated, attempt frequency of 10¹³ per second. It leaves out getting away on the far side, and the atom's leaving by easier ways.", "at_100_C": {"r²SCAN+rVV10": -29.3, "HSE06+rVV10": -36.6, "rev-vdW-DF2": -20.0, "RPBE": -25.9, "spread_in_decades": 16.6}, "at_400_C": {"r²SCAN+rVV10": -10.4, "HSE06+rVV10": -14.5, "rev-vdW-DF2": -5.3, "RPBE": -8.6, "spread_in_decades": 9.2}}, "landing_from_above": {"height_A": 1.82, "nearest_neighbours_A": {"Mo": [2.42, 2.54, 2.83], "S": [2.5]}, "guest_hirshfeld_moment_muB": 2.97, "guest_bader_charge_e": 0.45, "largest_move_of_a_sheet_atom_A": 0.16, "cell_moment_muB": {"r²SCAN+rVV10": 2.0, "HSE06+rVV10": 2.0, "rev-vdW-DF2": 2.0, "RPBE": 2.0}, "highest_filled_and_lowest_empty_level_from_the_upper_vacuum_eV": {"r²SCAN+rVV10": [-5.28, -4.76], "HSE06+rVV10": [-5.55, -4.63]}}, "landing_from_below": {"height_A": -2.63, "nearest_neighbours_A": {"S": [2.2, 2.21, 2.27], "Mo": [2.59]}, "guest_hirshfeld_moment_muB": 2.84, "guest_bader_charge_e": 0.81, "largest_move_of_a_sheet_atom_A": 0.17, "cell_moment_muB": {"r²SCAN+rVV10": 2.0, "HSE06+rVV10": 2.0, "rev-vdW-DF2": 2.0, "RPBE": 2.0}, "highest_filled_and_lowest_empty_level_from_the_upper_vacuum_eV": {"r²SCAN+rVV10": [-5.47, -4.93], "HSE06+rVV10": [-5.79, -4.81]}}, "top_of_the_path": {"height_A": 0.2, "nearest_neighbours_A": {"S": [2.25, 2.29, 2.35, 2.35], "Mo": [2.27, 2.29, 2.35]}, "guest_hirshfeld_moment_muB": 1.06, "guest_bader_charge_e": 0.37, "sheet_bonds_opened": ["Mo–S from 2.35 to 2.91 Å"], "largest_move_of_a_sheet_atom_A": 0.81, "cell_moment_muB": {"r²SCAN+rVV10": 0.0, "HSE06+rVV10": 0.0, "rev-vdW-DF2": 0.0, "RPBE": 0.0}, "highest_filled_and_lowest_empty_level_from_the_upper_vacuum_eV": {"r²SCAN+rVV10": [-5.67, -5.2], "HSE06+rVV10": [-5.9, -5.11]}, "energy_of_bending_the_sheet_alone_eV": 3.59}, "path": {"about": "From above to below, in r²SCAN+rVV10, without the finer mesh. Energies count from the landing from above, and the images' include the smearing's entropy.", "steps": [{"minimum_eV": 0.0, "height_A": 1.82, "nearest_neighbours_A": {"Mo": [2.42, 2.54, 2.83], "S": [2.5]}}, {"hop": "climbed", "top_eV": 3.11, "images_height_A": [1.82, 1.81, 1.59, 1.14, 0.6, 0.2, -0.04, -0.33, -0.55], "images_eV": [0.0, 0.14, 0.35, 1.1, 2.35, 3.11, 2.94, 2.42, 2.31], "images_cell_moment_muB": [2.0, 2.0, 2.0, 2.0, 2.0, 0.0, 0.0, 2.0, 2.0]}, {"minimum_eV": 2.31, "height_A": -0.55, "nearest_neighbours_A": {"S": [2.18, 2.22, 2.27, 2.33], "Mo": [2.31, 2.75, 2.77]}}, {"hop": "climbed", "top_eV": 2.55, "images_height_A": [-0.55, -0.61, -0.88, -1.16, -1.34], "images_eV": [2.31, 2.42, 2.55, 2.49, 2.49], "images_cell_moment_muB": [2.0, 2.0, 2.0, 2.0, 2.0]}, {"minimum_eV": 2.49, "height_A": -1.34, "nearest_neighbours_A": {"S": [2.1, 2.1, 2.31], "Mo": [2.23, 2.79]}}, {"hop": "climbed", "top_eV": 2.72, "images_height_A": [-1.34, -1.36, -1.51, -1.86, -2.38, -2.62, -2.99, -2.92, -2.51], "images_eV": [2.49, 2.63, 2.72, 2.47, 1.74, 1.54, 1.86, 2.04, 1.58], "images_cell_moment_muB": [2.0, 2.0, 2.0, 2.0, 2.0, 2.0, 2.0, 2.0, 2.0], "its_dips_relaxed": [{"minimum_eV": 1.51, "height_A": -2.87, "nearest_neighbours_A": {"S": [2.21, 2.25, 2.25], "Mo": [2.87]}}]}, {"minimum_eV": 1.58, "height_A": -2.51, "nearest_neighbours_A": {"S": [2.15, 2.15, 2.18], "Mo": [3.03, 3.04, 3.06]}}, {"hop": "climbed", "top_eV": 1.97, "images_height_A": [-2.51, -2.72, -2.86, -2.77, -2.63], "images_eV": [1.58, 1.83, 1.97, 1.69, 1.46], "images_cell_moment_muB": [2.0, 2.0, 4.0, 2.0, 2.0]}, {"minimum_eV": 1.46, "height_A": -2.63, "nearest_neighbours_A": {"S": [2.2, 2.21, 2.27], "Mo": [2.59]}}], "crosses_this_far_from_the_axis_A": 1.8, "higher_paths_tops_eV": [3.46]}, "structures": {"about": "Cartesian positions in Å, from r²SCAN+rVV10, of the guest and of 24 of the sheet's atoms about its way.", "cell": [[14.276, 8.242, 0.0], [-14.276, 8.242, 0.0], [0.0, 0.0, 17.0]], "empty": ["Mo 3.93 -3.19 -0.04", "Mo 2.29 -0.49 -0.14", "S 3.82 -1.36 1.50", "S 3.97 -1.36 -1.61", "S -3.85 1.38 1.53", "S -3.96 1.39 -1.58", "Mo -0.72 -0.41 -0.17", "S 0.77 -1.40 -1.71", "Mo -2.32 2.27 -0.09", "S -0.82 1.36 -1.71", "Mo 0.72 2.22 -0.14", "S 2.13 1.23 1.49", "S 2.38 1.37 -1.64", "Mo -2.32 -3.16 -0.01", "S -0.73 -4.03 1.53", "S -0.78 -4.13 -1.58", "Mo 0.80 -3.15 -0.09", "S 2.34 -4.04 1.52", "S 2.36 -4.14 -1.60", "S -3.90 -4.07 1.58", "S -3.95 -4.11 -1.52", "Mo -3.89 -0.43 -0.01", "S -2.17 -1.25 1.49", "S -2.34 -1.35 -1.62"], "landing_from_above": ["Fe 0.61 -0.90 1.63", "Mo 3.96 -3.21 -0.04", "Mo 2.33 -0.49 -0.19", "S 3.84 -1.38 1.48", "S 4.02 -1.40 -1.64", "S -3.83 1.40 1.50", "S -4.00 1.37 -1.62", "Mo -0.73 -0.40 -0.33", "S 0.81 -1.42 -1.78", "Mo -2.35 2.31 -0.17", "S -0.83 1.43 -1.80", "Mo 0.68 2.20 -0.13", "S 2.04 1.16 1.54", "S 2.37 1.41 -1.64", "Mo -2.31 -3.16 -0.02", "S -0.73 -4.01 1.54", "S -0.78 -4.13 -1.58", "Mo 0.80 -3.14 -0.09", "S 2.35 -4.04 1.52", "S 2.38 -4.15 -1.59", "S -3.89 -4.06 1.59", "S -3.97 -4.11 -1.50", "Mo -3.88 -0.43 -0.02", "S -2.08 -1.22 1.46", "S -2.42 -1.39 -1.69"], "landing_from_below": ["Fe 2.41 -0.42 -2.80", "Mo 3.92 -3.22 -0.06", "Mo 2.23 -0.45 -0.22", "S 3.76 -1.34 1.41", "S 4.05 -1.41 -1.69", "S -3.84 1.39 1.54", "S -3.96 1.39 -1.56", "Mo -0.71 -0.42 -0.19", "S 0.69 -1.48 -1.78", "Mo -2.31 2.27 -0.09", "S -0.84 1.37 -1.72", "Mo 0.70 2.28 -0.18", "S 2.12 1.24 1.43", "S 2.39 1.50 -1.73", "Mo -2.31 -3.17 -0.01", "S -0.71 -4.03 1.53", "S -0.81 -4.17 -1.58", "Mo 0.81 -3.21 -0.13", "S 2.34 -4.05 1.50", "S 2.38 -4.19 -1.62", "S -3.89 -4.07 1.60", "S -3.96 -4.11 -1.50", "Mo -3.89 -0.43 0.00", "S -2.14 -1.24 1.49", "S -2.36 -1.36 -1.61"], "top_of_the_path": ["Fe -0.63 -1.95 0.23", "Mo 4.00 -3.25 -0.08", "Mo 2.35 -0.50 -0.11", "S 3.86 -1.43 1.50", "S 3.98 -1.37 -1.61", "S -3.91 1.44 1.52", "S -4.02 1.37 -1.62", "Mo -0.88 0.31 0.17", "S 0.74 -1.45 -1.48", "Mo -2.44 2.37 -0.15", "S -0.84 1.52 -1.77", "Mo 0.79 2.30 -0.20", "S 2.17 1.25 1.48", "S 2.41 1.34 -1.66", "Mo -2.56 -3.28 0.06", "S -0.65 -3.91 1.51", "S -0.84 -4.16 -1.55", "Mo 1.08 -3.41 -0.19", "S 2.48 -4.18 1.51", "S 2.56 -4.27 -1.76", "S -4.03 -4.16 1.68", "S -4.04 -4.16 -1.53", "Mo -3.95 -0.40 0.04", "S -2.25 -1.16 1.65", "S -2.26 -1.37 -1.36"]}, "run_times": ["relaxation with r²SCAN+rVV10 in our DFT code (3 atoms): 6 s on 8 vCPUs (AMD EPYC).", "starting structures, relaxed by the learned potential PET-MAD-S 1.6 (79 atoms): 52 s on 4 vCPUs (AMD EPYC).", "r²SCAN+rVV10 relaxations in our DFT code, with searches for lower electronic states, 33 runs (79 to 80 atoms): 93 to 1,833 s each on 16 vCPUs (AMD EPYC, Intel Xeon, Intel Xeon 6975P-C).", "a search for resting places and paths, by the learned potential PET-MAD-S 1.6 (80 atoms): 1,168 s on 8 vCPUs (Intel Xeon).", "r²SCAN+rVV10 climbing elastic band in our DFT code, with a search for lower electronic states at its top, 5 runs (80 atoms): 1,329 to 4,585 s each on 16 vCPUs (AMD EPYC, Intel Xeon).", "single points in our DFT code, with searches for lower electronic states, by r²SCAN+rVV10, rev-vdW-DF2, RPBE, 5 runs (1 to 80 atoms): 396 to 1,314 s each on 16 vCPUs (AMD EPYC, Intel Xeon 6975P-C, Intel Xeon Platinum 8488C).", "HSE06+rVV10 single point in our DFT code, started from r²SCAN+rVV10's, with searches for lower electronic states, 3 runs (80 atoms): 60 to 80 s each on one H100.", "single points in our DFT code, with searches for lower electronic states, by r²SCAN+rVV10 (79 atoms): 409 s on 16 vCPUs (Intel Xeon 6975P-C).", "HSE06+rVV10 single point in our DFT code, started from r²SCAN+rVV10's, with searches for lower electronic states, 2 runs (1 to 79 atoms): 28 to 35 s each on one H200.", "r²SCAN+rVV10 relaxation of the solid metal in our DFT code (1 atoms): 9 s on 8 vCPUs (AMD EPYC)."]}